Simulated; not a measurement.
{"formula": "HgZn2Se3", "space_group": "Cc", "property": "spin–orbit splittings at the band edges", "method": {"name": "r²SCAN with spin–orbit coupling", "program": "dft", "known_error": "In our tests on 11 semiconductors with no atom heavier than tellurium, r²SCAN's split-off energies were typically 5% under the measured ones (in Carrier and Wei, arXiv:cond-mat/0403409), while its gaps are usually too narrow, and its spin splittings have had only one test against measurement (Sakano et al., arXiv:1205.3005)."}, "notes": ["The bands, and so the gap, were made self-consistent with spin–orbit coupling, with no atom moved.", "The remaining notes are on the crystal's structure and ground state.", "Without spin–orbit coupling, a narrow gap in r²SCAN+rVV10 of a compound of Sb, Te, Hg or Tl can be too wide as well as too narrow.", "With spin–orbit coupling a gap in r²SCAN+rVV10 is usually too narrow, so it needn't be nearer the real one than the gap without."], "values": {"r²SCAN_gap_without_the_coupling_eV": 0.91, "r²SCAN_gap_with_the_coupling_eV": 0.8, "valence_top_at": "Γ", "conduction_bottom_at": "Γ", "valence_split_off_energy_eV": 0.33, "valence_spin_splitting_meV": 0, "valence_spin_splitting_coefficient_α_eV_Å": 0.09, "conduction_spin_splitting_meV": 0, "conduction_spin_splitting_coefficient_α_eV_Å": "under 0.05"}, "structure": {"cell": {"a": 7.094, "b": 12.335, "c": 7.073, "beta": 109.09}, "sites": [["Hg", "4a", 0, 0.0873, 0], ["Zn", "4a", 0.0025, 0.417, 0.0037], ["Zn", "4a", 0.0034, 0.2545, 0.5056], ["Se", "4a", 0.1055, 0.4184, 0.3698], ["Se", "4a", 0.1379, 0.2629, 0.8726], ["Se", "4a", 0.1405, 0.0947, 0.3961]], "relaxed_in": "r²SCAN+rVV10", "starting_structure": "a calculated one from the Alexandria database"}, "ground_state": {"method": "r²SCAN+rVV10", "program": "dft", "energy_above_hull_meV_per_atom": 15, "magnetic_order": "none"}, "notes_on_the_results": {"notes": ["Without the coupling, the valence edge at Γ has three levels within 35 meV. With it, the second pair of levels there lies 26 meV lower than the first, and the third 341 meV lower. That fits one threefold level which the crystal field has split, with a split-off energy of 327 meV, though the levels' orbitals weren't examined.", "Without the coupling, the conduction edge isn't a threefold level that lies clear of the other bands, so it gets no split-off energy.", "Spins at the valence edge: the band's two branches lie within 1 meV of each other. Near Γ they part by 2αk, with a linear coefficient α of 0.09 eV Å along [3 0 1], 0.05 along [0 1 0], and next to nothing at right angles to both. The spins keep mostly to one axis, along [0 1 0]. Their component along it makes up 95% of their squared length, with each direction of k weighted by its splitting squared. By the same measure, Rashba's pattern makes up 70%. But the spin–orbit field that splits the branches keeps less to one axis than the spins do, since they follow it more fully along some axes than along others. The field's share, which is the largest α² over the sum of α² along α's three principal axes, is 74%, and counts as the overall share.", "Spins at the conduction edge: the band's two branches lie within 1 meV of each other. Near Γ they have no splitting that is linear in k, or one with a coefficient under 0.05 eV Å."]}, "run_times": {"this_property": ["r²SCAN single point, 2 runs (12 atoms): 14 s (36 k-points) and 34 s (135 k-points) on 4 vCPUs (AMD EPYC).", "r²SCAN single point with band energies (12 atoms, 100 k-points, bands at 150 k-points): 22 s on 16 vCPUs (AMD EPYC).", "r²SCAN single point with band energies (12 atoms, 100 k-points, bands at 5 k-points): 26 s on 4 vCPUs (AMD EPYC).", "r²SCAN+SOC single point with band energies (12 atoms, 60 k-points, with a search for the band edges over many further k-points): 83 s on 16 vCPUs (AMD EPYC).", "Together these used 33 vCPU-minutes."]}}